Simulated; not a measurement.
{"formula": "SrTa2O6", "space_group": "Pnma", "property": "vacancy", "of": {"defect": "Ta vacancy", "charge": 0}, "method": {"name": "r²SCAN supercell, relaxed in a fixed cell", "program": "dft", "known_error": "In 25 pure metals the vacancy's energy was 0.3 eV from the measured one on average and up to 1.1 eV off, and five vacancies other than O's in compounds with a gap were 0.2 to 1.1 eV too low; no alloy or metallic compound was checked, and of magnetic compounds only two oxides, whose O vacancies were 0.3 and 0.9 eV too high."}, "notes": ["It is in a supercell of 72 atoms that repeats every 9.5 Å.", "In the compound the chemical potential of Ta is at most its element's, and wherever it is lower, the vacancy costs less by as much.", "Only the neutral defect was calculated, though in a crystal with a gap a charged one may cost less.", "The values leave out spin–orbit coupling.", "The remaining notes are on the crystal's structure and ground state.", "In a wide-gap oxide of Ti, V, Nb, Ta, Mo or W, the gap in r²SCAN is typically 0 to 15% below the measured edge of absorption, by our tests."], "values": {"formation_energy_with_its_atom_put_in_its_element_eV": 15.58, "the_same_with_no_atom_moved_eV": 20.07, "element_as": "bcc Ta (space group Im-3m)", "change_of_net_moment_muB": 1.0}, "structure": {"cell": {"a": 11.044, "b": 7.638, "c": 5.625}, "sites": [["Sr", "4c", 0.0394, 0.25, 0.0378], ["Ta", "8d", 0.1426, 0.5043, 0.5354], ["O", "4c", 0.1461, 0.25, 0.4695], ["O", "4c", 0.3702, 0.25, 0.1384], ["O", "8d", 0.0242, 0.5337, 0.2819], ["O", "8d", 0.2134, 0.0489, 0.859]], "relaxed_in": "r²SCAN", "starting_structure": "a measured one from the Crystallography Open Database"}, "ground_state": {"method": "r²SCAN", "program": "dft", "energy_above_hull_meV_per_atom": 0, "magnetic_order": "none"}, "notes_on_the_results": {"notes": ["Relaxing moves the nearest atoms: 6 O by between 0.96 Å inwards and 0.37 Å outwards. That counts only the distance from the site, and the whole move is up to 1.66 Å. The distances that shorten by 0.4 Å or more, to under 3.6 Å, are 2 O–O from 2.82 to 1.35 Å, 1 O–Sr from 4.24 to 3.49 Å, 1 O–Sr from 5.20 to 3.57 Å, 1 O–Ta from 3.71 to 3.30 Å, 1 O–Ta from 4.65 to 3.50 Å, 1 O–O from 2.93 to 2.28 Å and 3 more, which may include new bonds.", "The crystal's gap in r²SCAN is 3.83 eV, and the vacancy leaves 1.0 empty states in it, about 2.0 eV above the valence band. Its filled levels lie up to about 0.3 eV above the valence band.", "A learned potential (PET-OMat) gave DFT its first guess. It also pushed the atoms around this vacancy to look for other minima, and found nine low ones, of which DFT took the six lowest. None of those led DFT to a clearly lower form. Six further starting structures for DFT had a new bond or two between the vacancy's anions. Those gave no clearly lower form. Also relaxed: the same site from a pushed guess, 0.04 eV higher (its largest move is O's 1.79 Å and its shortest new contact is O–O at 1.31 Å); the same site from another pushed guess, 0.18 eV higher (its largest move is O's 1.75 Å and its shortest new contact is O–O at 1.31 Å); the same site from another pushed guess, 0.51 eV higher (its largest move is O's 1.68 Å, its shortest new contact is O–O at 1.34 Å and its highest filled level lies about 0.5 eV above the valence band); the same site from the undistorted crystal, 1.32 eV higher; the same site from a starting structure with bonded anions, 1.37 eV higher; the same site from a starting structure with bonded anions, 1.42 eV higher; the same site from a starting structure with bonded anions, 1.52 eV higher; the same site from a starting structure with bonded anions, 1.85 eV higher; the same site from a starting structure with bonded anions, 1.90 eV higher."]}, "run_times": {"this_property": ["The learned potential PET-OMat, relaxations of a supercell with a vacancy (71 atoms, 1 defect position): 4.1 min on 16 vCPUs (AMD EPYC).", "r²SCAN relaxation in a fixed cell, 29 runs (8 k-points): from 39 s (72 atoms, 6 steps) to 3.4 min (71 atoms, 38 steps) on 16 vCPUs (AMD EPYC), summing to 43 min.", "r²SCAN single point, 32 runs (71 atoms, spin-polarised): from 31 s (8 k-points) to 81 s (16 k-points) on 16 vCPUs (AMD EPYC), summing to 25 min.", "r²SCAN single point, 2 runs (36 atoms): 17 s (16 k-points) and 26 s (32 k-points) on 4 vCPUs (AMD EPYC).", "Together these used 19 vCPU-hours.", "Its runs, timed or not, include those on the perfect crystal, but not any shared ones behind its element's energy."]}}